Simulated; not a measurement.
{"formula": "FeNi3", "space_group": "Pm-3m", "property": "dilute substitutional solute", "of": {"solute": "S"}, "method": {"name": "r²SCAN supercell, relaxed in a fixed cell and corrected for its strain", "program": "dft", "known_error": "In pure non-magnetic metals, plain r²SCAN missed 22 measured heats of solution by 0.13 eV on average and up to 0.5, 32 changes of volume by 0.6 Å³ and up to 3.8, with transition metals' the worst, and 18 bindings with a vacancy by 0.07 eV and up to 0.2, and all three heats at saturation were 0.3 to 0.7 eV too high; no compound was checked; no magnet was checked in this functional."}, "notes": ["One atom of S took the place of one of Fe or Ni in a ferromagnetic supercell of 64 atoms that repeats every 9.9 Å, and the atoms were relaxed in the fixed cell. Each of two unlike sites was calculated.", "No site between the atoms was calculated. Each relaxation kept its starting symmetry, so a lower form with less would have been missed. Zero-point motion and the entropy of vibrations are left out.", "The remaining notes are on the crystal's structure and ground state.", "r²SCAN can give a metal moments that are too large, or that the real one lacks, and can choose the wrong order."], "values": {"replaces": "Fe", "heat_of_solution_from_its_element_eV": 0.68, "chemical_potential_of_the_replaced_atom_for_that_heat_from_its_element_eV": -0.51, "heat_of_solution_at_saturation_eV": 1.75, "change_of_volume_Å3_per_solute_atom": 0.9, "solute_moment_μB": 0.1}, "structure": {"cell": {"a": 3.514}, "sites": [["Fe", "1a", 0, 0, 0], ["Ni", "3c", 0, 0.5, 0.5]], "relaxed_in": "r²SCAN", "starting_structure": "a measured one from the Crystallography Open Database"}, "ground_state": {"method": "r²SCAN", "program": "dft", "energy_above_hull_meV_per_atom": 0, "magnetic_order": "ferromagnetic"}, "notes_on_the_results": {"notes": ["Its heat of solution on Fe is 0.68 eV, counted from orthorhombic S₈ (space group Fddd). That is for the growth of the host that favours the solute most, with a chemical potential, counted from the element at 0 K, of −0.51 eV for Fe, in equilibrium with solid FeNi₈ from Alexandria. It would be 1.11 eV on Ni, in the growth that favours each. At saturation the heat on Fe is 1.75 eV, with chemical potentials, counted from the elements at 0 K, of −1.07 eV for S and −0.51 eV for Fe, in equilibrium with solid FeNi₈ from Alexandria and solid Ni₃S₂ from the Materials Project. The higher that is, the less dissolves.", "Relaxing moves the nearest atoms: 12 Ni by 0.02 Å outwards on average. By the cell's stress and the host's bulk modulus, each atom of S would swell the crystal by 0.9 Å³, or 8% of a mean atom's volume. The S has a moment of 0.13 μB, along the host's. It changes the crystal's net moment by −3.26 μB."]}, "run_times": {"this_property": ["Choice of a supercell: 2 s on 16 vCPUs (Intel Xeon).", "r²SCAN single point, 3 runs (4 atoms, 3,456 k-points, spin-polarised): 9 to 12 s each on 4 vCPUs (AMD EPYC), summing to 31 s.", "r²SCAN single point, 2 runs (64 atoms, 6×6×6 k-mesh, spin-polarised): 2.1 to 3.9 min each on 16 vCPUs (AMD EPYC).", "r²SCAN relaxation in a fixed cell, 4 runs (64 atoms, 3×3×3 k-mesh, spin-polarised, 4 steps): 38 to 56 s each on 16 vCPUs (AMD EPYC), summing to 3.1 min.", "Together these used 2.5 vCPU-hours.", "Its runs, timed or not, include those on the perfect crystal, but not any shared ones behind its elements' energies and its competing phases."]}}